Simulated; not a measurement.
{"formula": "Y12Co5Bi", "space_group": "Immm", "property": "magnetic ground state among collinear orders", "method": {"name": "r²SCAN", "program": "dft", "known_error": "On metals of V to Ni other than oxides and halides in our tests, it told rightly whether a magnet has a net moment or is an antiferromagnet in 82 of 96, made strong magnets' net moments 14% too large on average, and gave moments to 13 of 22 that have no magnetic order. Its competing phases and elements may have used any of our builds. Put on one zero, their energies agreed within 0.13 meV per atom in nine of ten, but about one magnetic run in fifty ended in another state."}, "notes": ["The moments are spins alone, and a site's is that within a sphere whose radius is about 0.4 of its atom's shortest bond.", "A label such as Y1 counts that element's sites, in the structure's order.", "The values with spin–orbit coupling rest on a further run, with no atom moved and the spins started along c. All the others leave it out.", "Plain r²SCAN's moments in the antiferromagnetic metals that we tested were about right where the measured ones are large, but 1 to 2 μB too high where those are about 2 μB or less. Plain r²SCAN also gives moments, small or large, to many metals that have no magnetic order."], "caution": "Some of these results are doubtful; see the notes after them.", "structure": {"cell": {"a": 9.475, "b": 9.584, "c": 9.963}, "sites": [["Y", "8l", 0, 0.1984, 0.2086], ["Y", "8m", 0.3068, 0, 0.3119], ["Y", "8n", 0.2877, 0.1815, 0], ["Co", "2a", 0, 0, 0], ["Co", "4g", 0, 0.3829, 0], ["Co", "4j", 0.5, 0, 0.1085], ["Bi", "2c", 0.5, 0.5, 0]], "relaxed_in": "r²SCAN", "starting_structure": "a calculated one from the Materials Project"}, "values": {"magnetic_order": "antiferromagnetic", "kind_of_order_is_decided_in_this_method": false, "net_moment_μB_per_formula_unit": 0.0, "site_moments_μB": {"Y1": [0.14, -0.14], "Y2": [0.09, -0.09], "Y3": [0.04, -0.04], "Co1": [1.52, -1.52], "Co2": [0.98, -0.98], "Co3": [0.95, -0.95]}, "with_spin_orbit": {"sizes_of_spin_moments_μB": {"Co": {"from": 0.95, "to": 1.52}}}, "without_it_on_the_same_k_points": {"sizes_of_spin_moments_μB": {"Co": {"from": 0.95, "to": 1.52}}}, "list_of_orders": [{"order": "the ground state's order (spins opposed in none of the Co3–Co3 pairs at 2.16 Å, none of the Co1–Co2 pairs at 3.66 Å, none of the Co2–Co3 pairs at 4.04 Å and all of the Co1–Co3 pairs at 4.88 Å)", "energy_meV_per_magnetic_atom": -8.0}, {"order": "spins opposed in none of the Co3–Co3 pairs at 2.16 Å, none of the Co1–Co2 pairs at 3.66 Å, all of the Co2–Co3 pairs at 4.04 Å and all of the Co1–Co3 pairs at 4.88 Å", "energy_meV_per_magnetic_atom": -6.3}, {"order": "parallel spins on Co1, Co2 and Co3", "energy_meV_per_magnetic_atom": 0}, {"order": "spins opposed in all of the Co3–Co3 pairs at 2.16 Å, none of the Co1–Co2 pairs at 3.66 Å, all of the Co2–Co3 pairs at 4.04 Å and half of the Co1–Co3 pairs at 4.88 Å (0.3 to 1.5 μB on Co)", "energy_meV_per_magnetic_atom": 7.5}]}, "ground_state": {"method": "r²SCAN", "program": "dft", "energy_above_hull_meV_per_atom": 0}, "notes_on_the_results": {"notes": ["By their coarse meshes of k-points, the list's energies can be several meV off.", "The magnetic order is undecided, since the lowest states are too close to rank with confidence. One of them has a net moment of 1.1 μB per formula unit, and the values are for another. Spins are parallel out to 4.06 Å, and opposed in all of the Co1–Co3 pairs at 4.86 Å and in none of the Co1–Co2 pairs at 5.91 Å. The spins form alternating (100) layers, 4.7 Å apart.", "This is the lowest state found from 24 collinear starts. The list's distances and energies, per Co, are from rougher runs with fewer k-points, on the structure relaxed from parallel spins. With the two compared states relaxed and with the full k-points, this state lies 9.3 meV per Co below the state whose large Co spins are parallel. The list leaves out further states, from +2.3 up."]}}